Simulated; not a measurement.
{"series": "The (-111) twin boundary in monoclinic crystals", "what_changes": "the crystal", "about": "These values are gathered from the members' own records, and the series may have further members that aren't given here. A pair of members is compared in the methods that have both. The methods disagree on it if two put it in opposite orders, each by more than any stated margin, and it's otherwise too close to tell if one is within that margin. Signs are counted likewise. A percentage is null where the mean size is within the margin. Agreement between methods doesn't show that they're right.", "quantities": [{"quantity": "the boundary's energy, in J/m²", "methods_and_checks": ["DFT at 0 K in the DFT code, on the lowest form that a search with potentials found, but for any that was set aside. r²SCAN relaxed it, and HSE06 and PBEsol are single points, scaled to their own bulk volumes. The boundary has the crystal's own composition. The parted faces keep the boundary's repeat, with no larger reconstruction, and may keep part of the boundary. A larger repeat or a further search may find a weaker cut. Too few measurements could be compared to pass or fail our energies of oxides' boundaries. The mean error of r²SCAN was 0.83 J/m² for 2 loosely measured polycrystals, MgO and Al₂O₃ (45% of their size). Two or three ordered boundaries stood for each."], "members": [{"member": "HfO2", "r²SCAN": 0.937, "HSE06": 0.965, "PBEsol": 0.871}, {"member": "ZrO2", "note": "The grains are distorted even in their middles (an atom's neighbours lie up to 0.13 Å from their places), so the two boundaries interact. ", "r²SCAN": 0.85, "HSE06": 0.904, "PBEsol": 0.798}], "agreement": {"margin": 0.02, "all methods": {"on_each_member's_sign": {"agree": 2, "disagree": 0}, "on_each_pair's_order": {"agree": 1, "disagree": 0}}, "HSE06 against r²SCAN": {"on_each_member's_sign": {"agree": 2, "disagree": 0}, "on_each_pair's_order": {"agree": 1, "disagree": 0}, "mean_difference": 0.041, "mean_absolute_difference_as_percent_of_the_mean_size": 4.6, "mean_absolute_difference_in_changes_between_members_as_percent_of_their_mean_size": 29.9}, "PBEsol against r²SCAN": {"on_each_member's_sign": {"agree": 2, "disagree": 0}, "on_each_pair's_order": {"agree": 1, "disagree": 0}, "mean_difference": -0.059, "mean_absolute_difference_as_percent_of_the_mean_size": 6.6, "mean_absolute_difference_in_changes_between_members_as_percent_of_their_mean_size": 16.1}}}, {"quantity": "the work of separation, in J/m²", "methods_and_checks": ["DFT at 0 K in the DFT code, on the lowest form that a search with potentials found, but for any that was set aside. r²SCAN relaxed it, and HSE06 and PBEsol are single points, scaled to their own bulk volumes. The boundary has the crystal's own composition. The parted faces keep the boundary's repeat, with no larger reconstruction, and may keep part of the boundary. A larger repeat or a further search may find a weaker cut. Too few measurements could be compared to pass or fail our energies of oxides' boundaries. The mean error of r²SCAN was 0.83 J/m² for 2 loosely measured polycrystals, MgO and Al₂O₃ (45% of their size). Two or three ordered boundaries stood for each."], "members": [{"member": "HfO2", "r²SCAN": 1.58, "HSE06": 1.32, "PBEsol": 1.47}, {"member": "ZrO2", "note": "The grains are distorted even in their middles (an atom's neighbours lie up to 0.13 Å from their places), so the two boundaries interact. ", "r²SCAN": 1.47, "HSE06": 1.21, "PBEsol": 1.37}], "agreement": {"margin": 0.04, "all methods": {"on_each_member's_sign": {"agree": 2, "disagree": 0}, "on_each_pair's_order": {"agree": 1, "disagree": 0}}, "HSE06 against r²SCAN": {"on_each_member's_sign": {"agree": 2, "disagree": 0}, "on_each_pair's_order": {"agree": 1, "disagree": 0}, "mean_difference": -0.26, "mean_absolute_difference_as_percent_of_the_mean_size": 17.0, "mean_absolute_difference_in_changes_between_members_as_percent_of_their_mean_size": 0.0}, "PBEsol against r²SCAN": {"on_each_member's_sign": {"agree": 2, "disagree": 0}, "on_each_pair's_order": {"agree": 1, "disagree": 0}, "mean_difference": -0.105, "mean_absolute_difference_as_percent_of_the_mean_size": 6.9, "mean_absolute_difference_in_changes_between_members_as_percent_of_their_mean_size": 9.1}}}, {"quantity": "the excess volume, in Å³/Å²", "methods_and_checks": ["DFT at 0 K in the DFT code, on the lowest form that a search with potentials found, but for any that was set aside. r²SCAN relaxed it, and HSE06 and PBEsol are single points, scaled to their own bulk volumes. The boundary has the crystal's own composition. The parted faces keep the boundary's repeat, with no larger reconstruction, and may keep part of the boundary. A larger repeat or a further search may find a weaker cut. Too few measurements could be compared to pass or fail our energies of oxides' boundaries. The mean error of r²SCAN was 0.83 J/m² for 2 loosely measured polycrystals, MgO and Al₂O₃ (45% of their size). Two or three ordered boundaries stood for each."], "members": [{"member": "HfO2", "r²SCAN": -0.03}, {"member": "ZrO2", "note": "The grains are distorted even in their middles (an atom's neighbours lie up to 0.13 Å from their places), so the two boundaries interact. ", "r²SCAN": -0.06}]}]}